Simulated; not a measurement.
{"formula": "Al2Si2O7", "space_group": "C2/m", "property": "effective masses", "method": {"name": "r²SCAN without spin–orbit coupling or phonons, as the bare bands' conductivity masses, averaged over each edge's carriers at 300 K", "program": "The DFT code and BoltzTraP2 26.3.1", "known_error": "We have no test on bands as narrow as its holes', whose masses depend strongly on the functional, and whose real carriers often hop as small polarons, while in our tests the electrons' masses of 12 semiconductors were 8% off HSE06's."}, "notes": ["A carrier's mass is the harmonic mean over directions.", "The distance to the next band is the least at one k-point, among the states within 0.1 eV of the edge.", "The remaining notes are on the crystal's structure and ground state.", "The gap in r²SCAN is typically 20 to 30% too narrow, by our tests."], "structure": {"cell": {"a": 6.014, "b": 7.963, "c": 4.63, "beta": 104.07}, "sites": [["Al", "4g", 0, 0.3137, 0], ["Si", "4i", 0.233, 0, 0.4004], ["O", "2c", 0, 0, 0.5], ["O", "4i", 0.413, 0, 0.7333], ["O", "8j", 0.2307, 0.1702, 0.2038]], "relaxed_in": "r²SCAN", "starting_structure": "a calculated one from the Open Quantum Materials Database"}, "values": {"electron_mass_mₑ": 0.43, "electron_masses_by_direction_mₑ": {"at 8° from the normal to the bc plane": 0.41, "along b": 0.44, "at 8° from c": 0.46}, "electron_density_of_states_mass_mₑ": 0.43, "effective_density_of_conduction_states_at_300_K_per_cm3": 7e+18, "conduction_bottom_at": "Γ", "distance_to_the_next_conduction_band_eV": 3.7, "hole_mass_mₑ": 4.3, "hole_masses_by_direction_mₑ": {"at 6° from the normal to the bc plane": 2.2, "along b": 7.8, "at 6° from c": 8.3}, "hole_density_of_states_mass_mₑ": 9.1, "effective_density_of_valence_states_at_300_K_per_cm3": 6.8e+20, "valence_top_at": "Γ", "distance_to_the_next_valence_band_eV": 0.0}, "ground_state": {"method": "r²SCAN", "program": "dft", "energy_above_hull_meV_per_atom": 81, "magnetic_order": "none"}, "notes_on_the_results": {"notes": ["The remaining notes are on the crystal's structure and ground state.", "Another structure of this formula, one from the Materials Project in space group C2/c, lies 73 meV per atom below the crystal."]}, "run_times": {"this_property": ["r²SCAN single point with band energies (11 atoms, 80 k-points, bands at 149 k-points): 10 s on 4 vCPUs (AMD EPYC).", "r²SCAN single point with band energies, 4 runs (11 atoms, 80 k-points): from 7 s (bands at 292 k-points) to 7 s (bands at 320 k-points) on 16 vCPUs (AMD EPYC), summing to 28 s.", "BoltzTraP2, band interpolation and Boltzmann transport (11 atoms, 5 bands, 669 irreducible k-points): 11 s on 4 vCPUs (AMD EPYC).", "Together these used 8.9 vCPU-minutes."]}}